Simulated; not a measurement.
{"formula": "Ca3Ir4Ga4", "space_group": "I-43m", "property": "plasma frequency and Fermi velocity", "method": {"name": "r²SCAN", "program": "The DFT code and BoltzTraP2 26.3.1", "known_error": "In our tests on 28 metals, its plasma frequencies missed the measured ones by 13% in the median and were mostly too high, most of all in the magnets Fe and FeSn, at 1.7 and 2.6 times the measured."}, "notes": ["BoltzTraP2 interpolated the bands from 624 irreducible k-points. The sums over the Fermi surface are at 300 K, without spin–orbit coupling. The plasma frequency is Drude's, unscreened. All electrons are taken to have one mean free path λ, which isn't calculated. Correlations that make electrons heavier are left out."], "structure": {"cell": {"a": 7.618}, "sites": [["Ca", "6b", 0, 0.5, 0.5], ["Ir", "8c", 0.1291, 0.1291, 0.1291], ["Ga", "8c", 0.3088, 0.3088, 0.3088]], "relaxed_in": "r²SCAN", "starting_structure": "a calculated one, made by putting other elements into a structure from the Materials Project or the Crystallography Open Database and relaxing it with the learned potential PET-OMat"}, "values": {"plasma_frequency_eV": 2.12, "rms_fermi_velocity_1e5_m_per_s": 3.08, "resistivity_times_mean_free_path_1e-16_ohm_m2": 35.7}, "ground_state": {"method": "r²SCAN", "program": "dft", "energy_above_hull_meV_per_atom": 3, "magnetic_order": "none"}, "notes_on_the_results": {"notes": ["On their own k-mesh, these sums have 0.37 states per eV and atom at the Fermi level."]}, "run_times": {"this_property": ["r²SCAN single point with band energies, 2 runs (11 atoms, 6×6×6 k-mesh): 16 s (bands at 20 k-points) and 23 s (bands at 47 k-points) on 4 vCPUs (AMD EPYC).", "r²SCAN single point with band energies, 7 runs (11 atoms, 6×6×6 k-mesh): from 15 s (bands at 104 k-points) to 45 s (bands at 320 k-points) on 16 vCPUs (AMD EPYC), summing to 3.7 min.", "BoltzTraP2, band interpolation and Boltzmann transport, 5 runs (11 atoms, 5 bands): from 3 s (20 irreducible k-points) to 9 s (624 irreducible k-points) on 4 vCPUs (AMD EPYC), summing to 22 s.", "Together these used 64 vCPU-minutes."]}}